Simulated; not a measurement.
{"film": "amorphous In–Ga oxide (In:Ga = 1:2)", "defect": "an oxygen vacancy", "method": "Plane-wave PAW DFT in VASP 6.6.1, with the potentials In_d, Ga_d_GW, Zn, O and H, at 450 eV, in a periodic amorphous cell of about 72 metal atoms, made self-consistent at the one k-point (¼, ¼, ¼). Each run begins with a rough one in PBEsol, which in a charged cell gives a BRMIX warning, as it starts from neutral atoms. Every run is a single point at a structure that r²SCAN relaxed in our DFT code, in a cell that a learned potential had quenched. A defect's structure is a minimum from a search about one site. It needn't be the lowest there, nor its charge the stable one. The cell has one defect for about 100 O, and a uniform background cancels any charge. Its O are matched to the perfect film's by the least movement, which also names any vacant site, and a distance from the defect is from the nearest of that site and its H. r²SCAN and LAK are meta-GGAs, and HSE06 is a screened hybrid. A hyperfine coupling, as ESR or ENDOR sees it, is between the cell's one unpaired electron and a nucleus, with the atoms at rest, scalar relativity and no spin–orbit coupling. It has an isotropic (Fermi contact) part and a dipolar one, and its principal values include both. The core's polarisation is included for O, and left out for the metals. The nuclear g-factors are 5.586 for ¹H, −0.758 for ¹⁷O, 1.231 for ¹¹⁵In, 1.344 for ⁶⁹Ga and 0.350 for ⁶⁷Zn, from PySCF's table. An atom's spin is that within its own sphere, so the atoms' spins add up to less than one, and H's small sphere holds only about 37% of a neutral H atom's. The spread is the share of the atoms over which the spin lies, by the participation ratio of their spins' sizes. The pattern's standard deviation is that in field of all the ESR lines together, resolved splittings included, from the couplings of all the cell's In, Ga and H, taken as those isotopes, over all directions, at a g of 2 and in a much greater field. It isn't one line's width, and where one nucleus gives most of it, ESR may see separate lines. In, Ga and Zn count as bonded to O within 2.65, 2.35 and 2.5 Å, and to H within 2.45, 2.2 and 2.25, and H to O within 1.3.", "film's_making": "The film is modelled by 8 cubic, periodic and stoichiometric cells of 180 atoms, with no surface and no hydrogen of their own. A learned potential cooled each from a melt, at 10 K/ps from 1,900 to 700 K, at no pressure. r²SCAN relaxed the cells to zero pressure, though a cube keeps a shear stress of about 1 GPa, and aged them: it put a vacancy (neutral, and +2) or a proton at each O, or a hydride beside each metal atom, relaxed, undid that and relaxed again, and kept any form that was over 0.04 eV lower with no O–O or metal–metal bond. A wider search can still find lower ones. A sputtered or ALD film isn't made so, and its structure may differ.", "known_errors": "Such a form is almost never the stable one, and many sites have none. Of about 2,100, 99% lay over the mean of the two neighbouring charges in HSE06, and a neutral H atom by 1.7 to 3.2 eV. In eight small radicals in r²SCAN, each element's largest principal values were on average within 3% of those of PySCF with all electrons. In another, whose spin lies in a p orbital of O, r²SCAN's isotropic part there was 50% too large, and HSE06's 4%. At a Zn with spin in its d shell, the core's term that is left out can exceed the isotropic coupling. In six defects' cells in r²SCAN, four k-points moved the largest isotropic coupling by at most 3%, though in three the gap closed, so a larger cell, which wasn't tried, might not hold the electron so. LAK's and HSE06's values are at r²SCAN's structure, and would differ at their own. No second code has repeated a film.", "lab_check": "Against the largest principal values at ten nuclei, of interstitial Zn in ZnSe, H in CaF₂, muonium in MgO and the radicals ZnH, GaO and InO, HSE06's median miss was 5%, with eight within 30%, which passes our bars of 15% and three quarters. r²SCAN's was 5%, and LAK's 6%. But the only Ga and In among them, in GaO and InO, were 46 and 68% too small in HSE06, 30 and 44% in r²SCAN, and 10 and 12% in LAK. We found no measured coupling of a vacancy, or in a film.", "series": "Hyperfine couplings: oxygen vacancies in amorphous In–Ga oxide (In:Ga = 1:2)", "cell": {"name": "cell 8, site 115", "atoms_with_no_defect": "In24 Ga48 O108", "side_Å": 13.18, "film's_density_g/cm³": 5.82}, "charge": "+1", "metals_about_the_vacant_site_in_the_perfect_film": "In2Ga", "atoms_within_4_Å_of_the_defect_or_described_below,_by_their_numbers_in_this_cell,_xyz_in_Å": "the vacant site: 0.00 0.00 0.00; Ga 59: 0.60 1.31 0.87; In 19: -1.79 -0.89 0.18; In 3: 0.57 -1.18 -1.95; O 143: -1.44 -0.54 -1.94; O 110: -0.86 -1.70 1.94; O 133: -0.42 -2.67 -0.70; O 136: 2.42 -0.97 -1.05; O 139: 2.11 1.89 -0.14; O 154: -0.68 2.60 0.99; O 172: 1.35 0.90 2.46; O 150: 1.35 1.06 -2.55; Ga 64: 3.08 0.74 -1.27; Ga 33: 0.21 -3.14 1.40; O 83: -1.26 2.60 -2.08; O 149: -3.37 0.46 1.10; O 93: 1.99 -2.98 0.90; Ga 63: 0.45 2.69 -2.54; In 12: -2.65 2.39 1.76; In 11: -0.16 4.53 1.72", "electrons": "one more than O²⁻, OH⁻, H⁻ and H₂ need", "spin's_spread": {"r²SCAN": 0.049, "LAK": 0.05, "HSE06": 0.044}, "atom_with_the_most_spin_in_its_sphere": {"r²SCAN": "Ga 59", "LAK": "Ga 59", "HSE06": "Ga 59"}, "nuclei,_which_are_any_H_and_the_atoms_with_the_most_spin_or_contact_density": [{"nucleus": "⁶⁹Ga of atom 59", "neighbours": "O at 1.81, 1.82 and 1.91 Å; nearest metal Ga at 3.18 Å", "from_the_defect_Å": 1.68, "in_the_perfect_film": "O at 1.78, 1.81, 1.83 and 1.91 Å; nearest metal Ga at 3.13 Å", "moved_from_there_Å": 0.12, "spin_in_s,_p_and_d": {"r²SCAN": "0.069 0.087 0.009", "LAK": "0.069 0.084 0.009", "HSE06": "0.069 0.088 0.011"}, "isotropic_coupling_MHz": {"r²SCAN": 1318, "LAK": 1324, "HSE06": 1287}, "principal_values_MHz": {"r²SCAN": [1259, 1261, 1434], "LAK": [1262, 1263, 1447], "HSE06": [1227, 1229, 1404]}}, {"nucleus": "¹¹⁵In of atom 19", "neighbours": "O at 2.09, 2.14, 2.18, 2.28 and 2.42 Å; nearest metal In at 3.13 Å", "from_the_defect_Å": 2.01, "in_the_perfect_film": "O at 2.05, 2.09, 2.18, 2.22, 2.29 and 2.40 Å; nearest metal In at 3.06 Å", "moved_from_there_Å": 0.06, "spin_in_s,_p_and_d": {"r²SCAN": "0.043 0.028 0.008", "LAK": "0.043 0.029 0.007", "HSE06": "0.049 0.029 0.009"}, "isotropic_coupling_MHz": {"r²SCAN": 1294, "LAK": 1172, "HSE06": 1361}, "principal_values_MHz": {"r²SCAN": [1257, 1260, 1365], "LAK": [1133, 1135, 1248], "HSE06": [1321, 1323, 1439]}}, {"nucleus": "¹⁷O of atom 154", "neighbours_(and_how_many_O_each_metal_has)": "Ga at 1.82 Å (3 O), In at 2.13 Å (6 O), In at 2.13 Å (5 O)", "from_the_defect_Å": 2.86, "in_the_perfect_film": "Ga at 1.83 Å (4 O), In at 2.08 Å (6 O), In at 2.10 Å (5 O)", "moved_from_there_Å": 0.1, "spin_in_s,_p_and_d": {"r²SCAN": "0.006 0.057 0.000", "LAK": "0.007 0.061 0.000", "HSE06": "0.006 0.053 0.000"}, "isotropic_coupling_MHz": {"r²SCAN": -55.4, "LAK": -57.9, "HSE06": -53.6}, "principal_values_MHz": {"r²SCAN": [-43.7, -44.3, -78.1], "LAK": [-46.4, -46.8, -80.5], "HSE06": [-42.4, -43.1, -75.2]}}, {"nucleus": "¹⁷O of atom 110", "neighbours_(and_how_many_O_each_metal_has)": "Ga at 1.86 Å (4 O), Ga at 1.88 Å (5 O), In at 2.14 Å (5 O)", "from_the_defect_Å": 2.71, "in_the_perfect_film": "Ga at 1.83 Å (4 O), Ga at 1.86 Å (5 O), In at 2.18 Å (6 O)", "moved_from_there_Å": 0.16, "spin_in_s,_p_and_d": {"r²SCAN": "0.006 0.038 0.000", "LAK": "0.006 0.041 0.000", "HSE06": "0.007 0.036 0.000"}, "isotropic_coupling_MHz": {"r²SCAN": -56.2, "LAK": -57.2, "HSE06": -57.8}, "principal_values_MHz": {"r²SCAN": [-48.5, -48.7, -71.4], "LAK": [-49.5, -49.7, -72.3], "HSE06": [-50.2, -50.5, -72.7]}}, {"nucleus": "¹¹⁵In of atom 11", "neighbours": "O at 2.13, 2.15, 2.15, 2.18, 2.25 and 2.35 Å; nearest metal Ga at 3.07 Å", "from_the_defect_Å": 4.85, "in_the_perfect_film": "O at 2.08, 2.14, 2.15, 2.18, 2.25 and 2.38 Å; nearest metal Ga at 3.06 Å", "moved_from_there_Å": 0.05, "spin_in_s,_p_and_d": {"r²SCAN": "0.004 0.004 0.002", "LAK": "0.004 0.004 0.002", "HSE06": "0.004 0.004 0.002"}, "isotropic_coupling_MHz": {"r²SCAN": 119, "LAK": 111, "HSE06": 107}, "principal_values_MHz": {"r²SCAN": [114, 114, 129], "LAK": [105, 105, 122], "HSE06": [102, 103, 117]}}, {"nucleus": "¹¹⁵In of atom 3", "neighbours": "O at 2.07, 2.09, 2.11, 2.18 and 2.44 Å; nearest metal Ga at 3.12 Å", "from_the_defect_Å": 2.35, "in_the_perfect_film": "O at 2.10, 2.12, 2.12, 2.17, 2.27 and 2.38 Å; nearest metal In at 3.06 Å", "moved_from_there_Å": 0.25, "spin_in_s,_p_and_d": {"r²SCAN": "0.003 0.001 0.002", "LAK": "0.002 0.000 0.003", "HSE06": "0.004 0.002 0.002"}, "isotropic_coupling_MHz": {"r²SCAN": 96, "LAK": 62, "HSE06": 102}, "principal_values_MHz": {"r²SCAN": [91, 93, 103], "LAK": [57, 59, 70], "HSE06": [97, 99, 112]}}], "ESR_pattern's_standard_deviation_mT": {"whole": {"r²SCAN": 144.0, "LAK": 132.3, "HSE06": 149.9}, "without_the_nucleus_that_adds_most": {"r²SCAN": 55.6, "LAK": 54.9, "HSE06": 54.1}}, "run_times": ["r²SCAN single point with spin, and hyperfine couplings, in VASP (179 atoms): 2,557 s on 16 vCPUs (AMD EPYC).", "LAK single point with spin, and hyperfine couplings, in VASP (179 atoms): 1,741 s on 16 vCPUs (Intel Xeon).", "HSE06 single point with spin, and hyperfine couplings, in VASP (179 atoms): 3,867 s on 32 vCPUs (AMD EPYC)."]}